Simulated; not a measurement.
{"formula": "Sr3SbBO3", "space_group": "P6_3/mmc", "property": "lattice thermal conductivity", "of": {"temperature_K": 600}, "method": {"name": "the phonons' Boltzmann equation with three-phonon, four-phonon and isotope scattering, and wave-like tunnelling between branches, on forces from r²SCAN", "program": "The DFT code, phono3py 4.13 and FourPhonon 1.3, with our own scripts for the force constants", "known_error": "In our test of r²SCAN near 300 K on 7 crystals with such strongly damped phonons, it was typically a factor of 1.4 from the measured value, and mostly too low."}, "notes": ["The crystal is taken as perfectly ordered, and any mixing of its elements on one kind of site, as in a solid solution, would usually lower the conductivity, and greatly if their masses differ widely.", "The conductivity is a mean over directions, for the perfect lattice as it is at 0 K, whether or not that survives to this temperature.", "The force constants were fitted to the forces in 54 randomly displaced supercells, with Born charges found by perturbation theory with r²SCAN.", "The strongest bonds set the cubic forces' share, which says little of a loosely held atom.", "The carriers' medians are weighted by the heat that each mode carries, and that of the free path needn't be the product of the other two. These medians follow whichever modes still carry the heat, so more scattering can raise them.", "Branches are counted from the lowest at each wavevector.", "The phonons' mesh has 605 wavevectors, and a listed mode's share of the heat is that of all its equivalent wavevectors together. The modes nearest Γ also stand for the longer waves that the mesh misses, so their shares, and those of the lowest frequencies, depend on the mesh.", "Tunnelling between branches is in the conductivity, and is left out of the shares of the heat and of the medians.", "The grains' walls are taken to scatter every phonon. The values by axis within one grain have the bulk crystal's tunnelling.", "An element's sites are numbered in the order in which the structure lists them.", "Wavevectors q are in the reciprocal axes of the conventional cell.", "The values leave out spin–orbit coupling.", "The remaining notes are on the crystal's structure and ground state.", "The gap in r²SCAN is typically 20 to 30% too narrow, by our tests.", "With spin–orbit coupling a gap in r²SCAN is usually too narrow, so it needn't be nearer the real one than the gap without."], "caution": "Some of these results are doubtful; see the notes after them.", "values": {"conductivity_W_per_m_K": 1.5, "conductivity_by_axis_W_per_m_K": {"a": 1.5, "b": 1.5, "c": 1.4}, "isotopically_pure_conductivity_W_per_m_K": 1.5, "conductivity_in_100_nm_grains_W_per_m_K": 1.3, "conductivity_by_axis_within_one_100_nm_grain_W_per_m_K": {"a": 1.3, "b": 1.3, "c": 1.2}, "frequency_below_which_heat_is_carried_in_100_nm_grains_cm-1": {"50%": 62, "90%": 152}, "percent_of_heat_by_the_lowest_three_branches_in_100_nm_grains": 50, "lattice_thermal_diffusivity_mm2_per_s": 0.83, "isochoric_heat_capacity_MJ_per_m3_K": 1.79, "heat_carriers": {"median_free_path_nm": 12, "median_speed_km_per_s": 2.5, "median_lifetime_ps": 4.7, "percent_of_heat_capacity_that_carries_half_the_heat": 1.3}, "frequency_below_which_heat_is_carried_cm-1": {"50%": 55, "90%": 143}, "percent_of_heat_by_frequency_cm-1": {"0 to 25": 17, "25 to 50": 25, "50 to 75": 28, "75 to 100": 15, "100 to 125": 3, "125 to 150": 3, "150 to 175": 2, "175 to 200": 1, "200 to 225": 2, "over 225": 4}, "percent_of_heat_by_branch": {"1": 21, "2": 17, "3": 18, "4": 7, "5": 9, "6": 6, "7 to 48": 22}, "modes_that_carry_the_most_heat": [{"branch": 3, "at": "q = (1/11, 0, 1/5)", "equivalent_wavevectors": 12, "frequency_cm-1": 40, "speed_km_per_s": 4.7, "lifetime_ps": 8.2, "percent_of_heat": 5.3}, {"branch": 3, "at": "q = (1/11, 0, 0)", "equivalent_wavevectors": 6, "frequency_cm-1": 35, "speed_km_per_s": 5.0, "lifetime_ps": 8.2, "percent_of_heat": 3.7}, {"branch": 2, "at": "q = (1/11, 0, 0)", "equivalent_wavevectors": 6, "frequency_cm-1": 21, "speed_km_per_s": 3.0, "lifetime_ps": 21, "percent_of_heat": 3.6}, {"branch": 1, "at": "q = (1/11, 0, 1/5)", "equivalent_wavevectors": 12, "frequency_cm-1": 23, "speed_km_per_s": 2.7, "lifetime_ps": 13, "percent_of_heat": 2.8}, {"branch": 1, "at": "q = (1/11, 0, 0)", "equivalent_wavevectors": 6, "frequency_cm-1": 18, "speed_km_per_s": 2.7, "lifetime_ps": 21, "percent_of_heat": 2.8}, {"branch": 2, "at": "q = (1/11, 0, 1/5)", "equivalent_wavevectors": 12, "frequency_cm-1": 24, "speed_km_per_s": 2.9, "lifetime_ps": 11, "percent_of_heat": 2.7}, {"branch": 5, "at": "q = (1/11, 0, 2/5)", "equivalent_wavevectors": 12, "frequency_cm-1": 53, "speed_km_per_s": 4.2, "lifetime_ps": 5.2, "percent_of_heat": 2.1}, {"branch": 3, "at": "q = (0, 0, 1/5)", "equivalent_wavevectors": 2, "frequency_cm-1": 21, "speed_km_per_s": 4.3, "lifetime_ps": 24, "percent_of_heat": 2.1}], "heat_capacity_weighted_anharmonic_linewidth_percent_of_frequency": 5.0, "that_linewidth_without_four_phonon_scattering_percent": 3.0, "cubic_forces_at_classical_thermal_displacements_percent_of_harmonic": 22, "four_phonon_percent_of_heat_carrying_phonons_scattering": 13, "tunnelling_percent_of_conductivity": 13}, "structure": {"cell": {"a": 5.344, "c": 13.673}, "sites": [["Sr", "2b", 0, 0, 0.25], ["Sr", "4f", "1/3", "2/3", 0.6112], ["Sb", "2a", 0, 0, 0], ["B", "2c", "1/3", "2/3", 0.25], ["O", "6h", 0.4829, 0.9658, 0.25]], "relaxed_in": "r²SCAN", "starting_structure": "a calculated one, made by putting other elements into a structure from the Materials Project or the Crystallography Open Database and relaxing it with the learned potential PET-OMat"}, "ground_state": {"method": "r²SCAN", "program": "dft", "energy_above_hull_meV_per_atom": 0, "magnetic_order": "none"}, "notes_on_the_results": {"notes": ["The conductivity would be 26% higher without four-phonon scattering, and 1% higher in the relaxation-time approximation.", "Our own correction for the longest sound waves, which phono3py's mesh samples poorly, gives 9% of the conductivity.", "Tunnelling isn't calculated again for the mean values without four-phonon scattering, with one isotope of each element and in grains, but is held at 0.19 W/(m K).", "By the fitted force constants, the lowest optical mode at Γ is 60 cm⁻¹, moving the atoms mostly perpendicular to c, with 81% of its kinetic energy on Sr (43% on Sr2 and 38% on Sr1) and 15% on O; and the lowest mode of the waves that double the cell, at A, is 33 cm⁻¹, moving the atoms mostly perpendicular to c, with 60% of its kinetic energy on Sr (39% on Sr2 and 21% on Sr1), 27% on Sb and 10% on O. Under 40 cm⁻¹ the fit can be off by tens of cm⁻¹, and can hide a weak instability.", "At 600 K its phonons are strongly damped. Heat then also shifts their frequencies, which is left out, and can change the value by a third or more.", "A separate calculation of its harmonic spectrum, by frozen waves, found no imaginary mode at its own wavevectors."]}, "run_times": {"this_property": ["Drawing of randomly displaced supercells: 1 s on 4 vCPUs (Intel Xeon).", "r²SCAN single point, 48 runs: from 7 s (80 atoms, 2 k-points) to 32 s (80 atoms, 2×2×2 k-mesh) on 16 vCPUs (AMD EPYC), summing to 12 min.", "r²SCAN single point, 10 runs (48 atoms): from 18 s (3 k-points) to 28 s (4 k-points) on 4 vCPUs (AMD EPYC), summing to 3.8 min.", "r²SCAN DFPT permittivity and Born charges with their ground state (16 atoms, 50 k-points, further k-points of its own for the field's response): 62 s on 4 vCPUs (AMD EPYC).", "phono3py and FourPhonon, phonon Boltzmann transport with three-phonon scattering and randomly sampled four-phonon processes, after a fit of force constants to given forces (16 atoms, 605 three-phonon q-points): 2.9 min on 16 vCPUs (AMD EPYC).", "Together these used 4.3 vCPU-hours."]}}